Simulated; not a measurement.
{"formula": "YPSe3S", "space_group": "P-1", "property": "spin–orbit splittings at the band edges", "method": {"name": "r²SCAN with spin–orbit coupling", "program": "dft", "known_error": "In our tests on 11 semiconductors with no atom heavier than tellurium, r²SCAN's split-off energies were typically 5% under the measured ones (in Carrier and Wei, arXiv:cond-mat/0403409), while its gaps are usually too narrow, and its spin splittings have had only one test against measurement (Sakano et al., arXiv:1205.3005)."}, "notes": ["The bands, and so the gap, were made self-consistent with spin–orbit coupling, with no atom moved.", "The crystal has an inversion, which with time reversal keeps every level twofold, so no band's spins are split.", "Coordinates of k are in the reciprocal axes of the conventional cell.", "The remaining notes are on the crystal's structure and ground state.", "The gap in r²SCAN+rVV10 is typically 20 to 30% too narrow, by our tests."], "caution": "The crystal's structure or ground state is in some doubt; see the notes after the results.", "structure": {"cell": {"a": 6.664, "b": 6.819, "c": 7.162, "alpha": 84.92, "beta": 88.39, "gamma": 80.21}, "sites": [["Y", "2i", 0.2122, 0.1963, 0.0662], ["P", "2i", 0.3076, 0.7704, 0.7986], ["Se", "2i", 0.0753, 0.0421, 0.7341], ["Se", "2i", 0.1225, 0.533, 0.7679], ["Se", "2i", 0.4276, 0.2614, 0.3846], ["S", "2i", 0.3949, 0.7772, 0.0727]], "relaxed_in": "r²SCAN+rVV10", "starting_structure": "a calculated one from the Open Quantum Materials Database"}, "values": {"r²SCAN_gap_without_the_coupling_eV": 1.61, "r²SCAN_gap_with_the_coupling_eV": 1.6, "valence_top_at": "near k = (−0.39, 0.02, 0.19)", "conduction_bottom_at": "near k = (0.05, 0.01, 0.21)", "valence_spin_splitting_meV": 0, "valence_spin_splitting_coefficient_α_eV_Å": 0, "conduction_spin_splitting_meV": 0, "conduction_spin_splitting_coefficient_α_eV_Å": 0}, "ground_state": {"method": "r²SCAN+rVV10", "program": "dft", "energy_above_hull_meV_per_atom": 15, "magnetic_order": "none"}, "notes_on_the_results": {"notes": ["Without the coupling, neither edge is a threefold level that lies clear of the other bands, so no split-off energy is given.", "The remaining notes are on the crystal's structure and ground state.", "Another structure of this formula, one from OQMD in space group P-1 too but with its atoms arranged differently, lies 13 meV per atom below the crystal."]}, "run_times": {"this_property": ["r²SCAN single point (12 atoms, 36 k-points): 11 s on 4 vCPUs (AMD EPYC).", "r²SCAN single point (12 atoms, 140 k-points): 12 s on 16 vCPUs (AMD EPYC).", "r²SCAN single point with band energies, 2 runs (12 atoms, 36 k-points): 9 s (bands at 66 k-points) and 17 s (bands at 126 k-points) on 16 vCPUs (AMD EPYC).", "r²SCAN single point with band energies, 2 runs (12 atoms, 36 k-points, bands at 15 k-points): 17 to 18 s each on 4 vCPUs (AMD EPYC).", "r²SCAN+SOC single point with band energies (12 atoms, 36 k-points, with a search for the band edges over many further k-points): 17 s on 16 vCPUs (AMD EPYC).", "Together these used 18 vCPU-minutes."]}}